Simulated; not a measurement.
{"formula": "La2MgPtO6", "space_group": "R-3", "property": "electric field gradients and quadrupole couplings", "method": {"name": "r²SCAN", "program": "dft", "known_error": "In our tests on 74 crystals, 83 quadrupole couplings of various elements lay typically 10% from the measured ones, and within 25% four times in five, though small ones can be far off."}, "notes": ["The gradients are for atoms at rest. Vzz is the tensor's principal value of largest size. A coupling is the size of eQVzz/h, for the isotope's tabulated quadrupole moment Q (Stone, IAEA, INDC(NDS)-0833, 2021).", "Spin–orbit coupling is left out, which can move the gradients at and beside Pt. In our tests it moved some heavy elements' by next to nothing, and Bi's in Bi₂Se₃ by over half.", "The remaining notes are on the crystal's structure and ground state.", "In our tests on compounds of Rh, Ir, Pd, Pt or Au with oxygen or a halogen, the gap in r²SCAN was typically 30 to 50% narrower than HSE06's, which may itself be too wide."], "values": {"sites": {"La": {"Vzz_1e21_V_per_m2": 11.5, "asymmetry": 0.0, "Vzz_axis": "along c", "isotope": "139La", "quadrupole_coupling_size_MHz": 57.2, "highest_NQR_line_MHz": 12.3}, "Mg": {"Vzz_1e21_V_per_m2": 0.38, "asymmetry": 0.0, "isotope": "25Mg", "quadrupole_coupling_size_MHz": 1.82, "highest_NQR_line_MHz": 0.547}, "Pt": {"Vzz_1e21_V_per_m2": null}, "O": {"Vzz_1e21_V_per_m2": 10.4, "asymmetry": 0.19, "isotope": "17O", "quadrupole_coupling_size_MHz": 6.45, "highest_NQR_line_MHz": 1.92}}}, "structure": {"cell": {"a": 5.666, "c": 13.361}, "sites": [["La", "6c", 0, 0, 0.2508], ["Mg", "3a", 0, 0, 0], ["Pt", "3b", 0, 0, 0.5], ["O", "18f", 0.0028, 0.4247, 0.2496]], "relaxed_in": "r²SCAN", "starting_structure": "a calculated one from the Alexandria database"}, "ground_state": {"method": "r²SCAN", "program": "dft", "energy_above_hull_meV_per_atom": 8, "magnetic_order": "none"}, "notes_on_the_results": {"notes": ["In 10²¹ V/m², Vzz comes out as +0.58 (asymmetry 0.00) at Pt. That isn't given as a value, since it's what is left of large parts that cancel, on which our codes have disagreed.", "The remaining notes are on the crystal's structure and ground state.", "The crystal lies 8 meV per atom above another structure of this formula, one built by analogy with a form of Pr₂MgPtO₆, in space group P2_1/c."]}, "run_times": {"this_property": ["r²SCAN single point with electric field gradients (10 atoms, 7×7×7 k-mesh): 9 s on 4 vCPUs (AMD EPYC)."]}}